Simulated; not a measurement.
{"formula": "Au4Si", "space_group": "Im-3m", "property": "Mössbauer parameters", "of": {"nucleus": "197Au"}, "method": {"name": "r²SCAN", "program": "dft", "known_error": "Those of linear gold(I) were 11 to 38% too small, and those of square-planar gold(III) up to 1.9 mm/s off, most of all where the measured one is near zero."}, "notes": ["Spin–orbit coupling is left out, which can move the gradients at and beside Au. In our tests it moved some heavy elements' by next to nothing, and Bi's in Bi₂Se₃ by over half."], "caution": "The crystal's structure or ground state is in some doubt; see the notes after the results.", "values": {"sites": {"Au": {"isomer_shift_mm_per_s": null, "quadrupole_splitting_mm_per_s": -2.15, "Vzz_1e21_V_per_m2": -20.2, "asymmetry": 0, "Vzz_axis": "along ⟨111⟩ (towards a neighbouring Si)"}}}, "structure": {"cell": {"a": 5.784}, "sites": [["Au", "8c", 0.25, 0.25, 0.25], ["Si", "2a", 0, 0, 0]], "relaxed_in": "r²SCAN", "starting_structure": "a calculated one from the Open Quantum Materials Database"}, "ground_state": {"method": "r²SCAN", "program": "dft", "energy_above_hull_meV_per_atom": 23, "magnetic_order": "none"}, "notes_on_the_results": {"notes": ["The parameters are for atoms at rest. Velocities are for the γ ray of 77.3 keV. The splitting has the sign of eQVzz, for the ground level's tabulated quadrupole moment Q of +547 mb (Stone, IAEA, INDC(NDS)-0833, 2021).", "At Au the isomer shift comes out as +1.42 mm/s.", "By Löwdin's projections in the DFT code, Au's d orbitals hold 9.71 electrons, and dxy + dx²−y² − (dxz + dyz)/2 − dz² is +0.12, with z along the axis of Vzz. These counts move charge from anions to cations, so they compare only between sites with like neighbours, and to about 0.03 electron. A positive imbalance makes Vzz more positive, but uneven p orbitals, which aren't counted, often outweigh it.", "The isomer shift is against a source in Pt, from the density at the nucleus by a straight line that is fitted to the measured shifts of 12 sites. It misses those by nearly a fifth of their range, so the shift isn't given as a value.", "The remaining notes are on the crystal's structure and ground state.", "The crystal lies 23 meV per atom above another structure of this formula, one from OQMD in space group I-42m.", "The ground state's bands, in r²SCAN, touch or overlap only slightly, and that functional can close a real gap.", "Spin–orbit coupling takes the ground state's density of states at the Fermi level from 0.08 to 0.12 per eV per atom."]}, "run_times": {"this_property": ["r²SCAN single point with electric field gradients (5 atoms, 16×16×16 k-mesh): 21 s on 4 vCPUs (Intel Xeon).", "r²SCAN single point with electric field gradients on a coarser k-mesh as a check (5 atoms, 13×13×13 k-mesh): 12 s on 4 vCPUs (Intel Xeon).", "r²SCAN single point (5 atoms, 10×10×10 k-mesh): 4 s on 4 vCPUs (AMD EPYC).", "Together these used 2.5 vCPU-minutes."]}}